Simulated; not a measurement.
{"formula": "FeCo2B", "space_group": "Pnma", "property": "relaxed structure and formation energy", "method": {"name": "r²SCAN", "program": "dft", "known_error": "On magnetic metals in our tests, it missed measured formation enthalpies by 0.08 eV per atom and volumes by 2% on average."}, "notes": ["A learned potential took the relaxation's first steps, and DFT finished it. No distortion of lower symmetry was looked for, except any that an order of spins or orbitals brings, so the crystal may be unstable against one.", "The hull is built from a list of measured and predicted phases of these elements, in the same method. Most of those were relaxed by a learned potential and then loosely by DFT, which in a few left the potential's cell as it was.", "In our tests the cohesive energies of 22 transition metals missed by 0.4 eV per atom on average, and a compound carries its elements' errors in proportion.", "The states at the Fermi level are averaged over about 0.1 eV.", "Our list of phases has no other structure of this formula, so none was compared.", "r²SCAN puts the magnetic metals Cr, Fe and Co too low in energy beside many of their compounds, so one that has been made can seem unstable, most of all where that element is among its competing phases. In our tests, the formation energies of CoSb, Co₂P, Zr₂Co, HfCo₂, FeGe, FeSi and Cr₃Si lay about 0.1 to 0.2 eV per atom above measured ones, but those of Pt's alloys with Cr or Fe (CrPt₃, FePt, FePt₃ and Fe₃Pt) lay about as far below.", "r²SCAN can give a metal moments that are too large, or that the real one lacks, and can choose the wrong order."], "structure": {"cell": {"a": 5.255, "b": 6.524, "c": 4.44}, "sites": [["Fe", "4c", 0.0196, 0.25, 0.1228], ["Co", "8d", 0.1786, 0.0523, 0.656], ["B", "4c", 0.3886, 0.25, 0.9202]], "relaxed_in": "r²SCAN", "before_relaxation": {"source": "a calculated one from the Materials Project", "space_group": "Pnma", "cell": {"a": 5.203, "b": 6.572, "c": 4.352}, "sites": [["Fe", "4c", 0.0282, 0.25, 0.1306], ["Co", "8d", 0.1859, 0.0599, 0.6472], ["B", "4c", 0.3832, 0.25, 0.9291]]}}, "values": {"formation_energy_eV_per_atom": -0.178, "energy_above_hull_meV_per_atom": 74, "cohesive_energy_eV_per_atom": 5.26, "band_gap_eV": 0.0, "states_at_fermi_level_per_eV_per_atom": 0.59, "unenhanced_sommerfeld_coefficient_mJ_per_K2_per_mol_of_atoms": 1.39, "density_g_per_cm3": 8.05, "volume_Å3_per_atom": 9.51, "magnetic_order": "ferromagnetic", "kind_of_order_is_decided_in_this_method": true, "net_moment_μB_per_formula_unit": 5.56, "dimensions_of_bonding": 3, "is_polar": false, "nearest_neighbours_Å": {"Co–B": 2.03, "Fe–B": 2.14}, "neighbours": {"Fe": "3 B (2 at 2.14 and 1 at 2.51 Å, the nearest two 134° apart), 10 Co at 2.44 to 2.82 Å and 2 Fe at 2.86 Å", "Co": "3 B (1 at 2.03, 1 at 2.06 and 1 at 2.26 Å), 6 Co at 2.43 to 2.76 Å and 5 Fe at 2.44 to 2.82 Å", "B": "6 Co (2 at 2.03, 2 at 2.06 and 2 at 2.26 Å) and 3 Fe (2 at 2.14 and 1 at 2.51 Å)"}, "lowest_mixture_of_other_formulas": [{"formula": "CoB", "space_group": "Pnma", "share_of_atoms": 0.5, "formation_energy_eV_per_atom": -0.287, "structure_is_from": "the Materials Project"}, {"formula": "FeCo", "space_group": "Pm-3m", "share_of_atoms": 0.5, "formation_energy_eV_per_atom": -0.219, "structure_is_from": "the Materials Project"}], "energy_above_that_mixture_meV_per_atom": 74}, "notes_on_the_results": {"notes": ["The formation energy is relative to ferromagnetic bcc Fe, ferromagnetic fcc Co (lower in r²SCAN than its usual form) and α-rhombohedral B.", "The relaxed crystal is itself among the listed phases, one from the Materials Project, and the Materials Project or the COD lists a sample in its space group."]}, "run_times": {"relaxation_and_ground_state": ["r²SCAN single point, 2 runs (16 atoms): 18 s (300 k-points, light settings) and 33 s (72 k-points, spin-polarised) on 4 vCPUs (AMD EPYC).", "r²SCAN single point, 13 runs (spin-polarised): from 28 s to 2.4 min (both of those: 16 atoms, 300 k-points, light settings) on 16 vCPUs, summing to 14 min.", "r²SCAN relaxation, 3 runs (spin-polarised): from 78 s (16 atoms, 240 k-points, 6 steps) to 10 min (32 atoms, 120 k-points, 11 steps) on 16 vCPUs, summing to 18 min.", "r²SCAN single point with band energies (16 atoms, 560 k-points, bands at 270 k-points, spin-polarised): 54 s on 16 vCPUs (AMD EPYC).", "Together these used 9.0 vCPU-hours."]}}